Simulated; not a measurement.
{"formula": "ScRh6In5", "space_group": "Cmmm", "property": "relaxed structure and formation energy", "method": {"name": "r²SCAN", "program": "dft", "known_error": "On alloys and other crystals with few anions or none in our tests, it missed measured formation enthalpies by 0.05 eV per atom and volumes by 1.5% on average. Its competing phases and elements may have used any of our builds. Put on one zero, their energies agreed within 0.13 meV per atom in nine of ten, but about one magnetic run in fifty ended in another state."}, "notes": ["A learned potential took the relaxation's first steps, and DFT finished it. No distortion of lower symmetry was looked for, except any that an order of spins or orbitals brings, so the crystal may be unstable against one.", "The hull is built from a list of measured and predicted phases of these elements, in the same method. Most of those were relaxed by a learned potential and then loosely by DFT, which in a few left the potential's cell as it was.", "In our tests the cohesive energies of 22 transition metals missed by 0.4 eV per atom on average, and a compound carries its elements' errors in proportion.", "The states at the Fermi level are averaged over about 0.1 eV.", "A label such as Rh1 counts that element's sites, in the structure's order.", "The formation energy is relative to hcp Sc (ferromagnetic in r²SCAN, unlike the real metal; the moments lower that metal by about 40 meV per Sc atom), fcc Rh and tetragonal In.", "Our list of phases has no other structure of this formula, so none was compared."], "structure": {"cell": {"a": 4.475, "b": 13.435, "c": 6.551}, "sites": [["Sc", "2a", 0, 0, 0], ["Rh", "4l", 0, 0.5, 0.252], ["Rh", "8n", 0, 0.1669, 0.2499], ["In", "2d", 0, 0, 0.5], ["In", "4i", 0, 0.3353, 0], ["In", "4j", 0, 0.3336, 0.5]], "relaxed_in": "r²SCAN", "before_relaxation": {"source": "a calculated one from the Alexandria database", "space_group": "Cmmm", "cell": {"a": 4.5, "b": 13.498, "c": 6.665}, "sites": [["Sc", "2a", 0, 0, 0], ["Rh", "4l", 0, 0.5, 0.2521], ["Rh", "8n", 0, 0.1672, 0.2493], ["In", "2d", 0, 0, 0.5], ["In", "4i", 0, 0.336, 0], ["In", "4j", 0, 0.3338, 0.5]]}}, "values": {"formation_energy_eV_per_atom": -0.661, "energy_above_hull_meV_per_atom": 0, "cohesive_energy_eV_per_atom": 4.72, "band_gap_eV": 0.0, "states_at_fermi_level_per_eV_per_atom": 0.36, "unenhanced_sommerfeld_coefficient_mJ_per_K2_per_mol_of_atoms": 0.86, "density_g_per_cm3": 10.43, "volume_Å3_per_atom": 16.41, "magnetic_order": "none", "dimensions_of_bonding": 3, "is_polar": false, "nearest_neighbours_Å": {"Rh–In": 2.76, "Sc–Rh": 2.78}, "neighbours": {"Sc": "8 Rh at 2.78 Å and 6 In (4 at 3.15 and 2 at 3.28 Å)", "Rh1": "6 In (4 at 2.76 and 2 at 2.77 Å), 2 Sc at 2.78 Å and 6 Rh (4 at 3.17, 1 at 3.25 and 1 at 3.30 Å)", "Rh2": "7 In (5 at 2.77, 1 at 2.78 and 1 at 2.79 Å), 1 Sc at 2.78 Å and 4 Rh (2 at 3.16 and 2 at 3.17 Å)", "In1": "8 Rh (4 at 2.77 and 4 at 2.78 Å), 4 In at 3.16 Å and 2 Sc at 3.28 Å", "In2": "8 Rh (2 at 2.76, 4 at 2.77 and 2 at 2.79 Å), 2 Sc at 3.15 Å and 4 In (2 at 3.20 and 2 at 3.28 Å)", "In3": "8 Rh (2 at 2.76 and 6 at 2.77 Å) and 4 In (2 at 3.16 and 2 at 3.17 Å)"}, "lowest_mixture_of_other_formulas": [{"formula": "ScRh4In3", "space_group": "I4/mmm", "share_of_atoms": 0.667, "formation_energy_eV_per_atom": -0.727, "structure_is_from": "Alexandria"}, {"formula": "RhIn", "space_group": "Pm-3m", "share_of_atoms": 0.333, "formation_energy_eV_per_atom": -0.515, "structure_is_from": "the Materials Project"}], "energy_above_that_mixture_meV_per_atom": -5}, "notes_on_the_results": {"notes": ["The relaxed crystal is itself among the listed phases, one from Alexandria.", "No lower state came from starting with parallel spins."]}, "run_times": {"relaxation_and_ground_state": ["The learned potential PET-MAD, first guess at the structure, which DFT may not use (12 atoms): 11 s on 4 vCPUs (AMD EPYC).", "r²SCAN single point, 5 runs (12 atoms): from 9 s (160 k-points, light settings) to 32 s (432 k-points) on 4 vCPUs (AMD EPYC), summing to 1.8 min.", "r²SCAN relaxation (12 atoms, 192 k-points, 11 steps): 23 s on 16 vCPUs (AMD EPYC).", "r²SCAN single point with band energies (12 atoms, 216 k-points, bands at 214 k-points): 13 s on 16 vCPUs (AMD EPYC).", "Together these used 17 vCPU-minutes."]}}